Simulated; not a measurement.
{"material": "amorphous Hf₂Si₂O₅N₂", "defect": "Cl in place of O", "method": "These results are calculated by density functional theory, in the hybrid HSE06 unless a key names another functional. The film is modelled by 6 periodic cells, with no surface, which were chosen from 12 for a low energy, a wide gap and few dangling bonds. First the learned potential PET-MAD-S 1.6 quenched them from the melt at about 70 K/ps, with springs to keep hot anions from pairing. r²SCAN then aged each by keeping whichever of over 100 local disturbances lowered it, and r²SCAN+rVV10 relaxed it to zero stress. Plain r²SCAN then relaxed its atoms once more. Each site is a random O atom of a cell. The film only relaxes about the defect, and isn't melted or annealed with it, so an impurity that was there during growth may be bonded otherwise. Our plane-wave PAW DFT code relaxed each charge at fixed volume and spin, first in r²SCAN (500 eV) from distorted starts and from the neighbouring charges' structures, and then in HSE06 (450 eV) from the best of those, at Γ. Spin–orbit coupling and zero-point motion are left out. Charged cells have Kumagai and Oba's correction, and vertical levels that of Gake et al., both in our own code, with the film's dielectric constants from perturbation theory in r²SCAN, at Γ in one to three of its cells.", "known_error": "In our tests, mostly on vacancies, H and main-group guests in oxides and nitrides, a site's thermodynamic level in HSE06 moved by 0.05 eV in VASP at the same structures (root mean square), by 0.2 in a cell four times as large, and by 0.2 with 60% more starts, which moved a mean of six sites by 0.1. Most hardly moved, and a few by 1 eV or more. Those starts moved HSE06's vertical levels by 0.4 eV, and formation energies in both HSE06 and r²SCAN by 0.2, apart from two sites in Si₃N₄. Where we compared them, HSE06's gaps of such cells lay from about 1.5 eV under measured ones (SiO₂ and AlN) to about 1 over (Nb₂O₅), so whether a level near an edge is in a real film's gap isn't settled.", "check_against_measurements": "We found no measured level of an identified defect in an amorphous nitride. In HSE06, eleven vertical levels in amorphous oxides were 0.9 eV from measured absorption, photoemission and detrapping energies (root mean square), which misses our bar of 0.6, though an absorption also has the attraction that these leave out. The error in a change was 1.2 eV, against 2.1 for predicting none. HSE06's thermodynamic levels in two silicate glasses failed against redox potentials in melts: under 80% of pairs were in order, and changes were worse than predicting none. A melt compensates each charge and these cells don't, and the errors follow the defect's charge, by about 1 eV for each unit.", "definitions": "A level is the Fermi level at which two relaxed charges are equal in energy, whatever barrier lies between them. A vertical level keeps the atoms of its first charge, and has no attraction between electron and hole. Each method's edges are its own highest filled and lowest empty levels of the same cell with nothing added. They can be tail states, and they and the film's own traps can lie on the miscoordinated atoms that a fast quench leaves. U is the level at which a charge gains an electron less that at which it loses one. It is given only at sites where every carrier is on or beside the defect, so its mean needn't be the difference of the mean levels. A carrier counts as spread if under about half of it lies in a sphere of 15 atoms' volume. So small a cell can't hold a shallow, hydrogen-like state. A state with no unpaired electron is spin-restricted. Each method has its own state of each charge, which is the lowest that it found, except that one with a spread carrier has to be 0.7 eV lower to count, and one with a carrier trapped elsewhere 0.5 eV. Charges that weren't tried can be lower, as the film itself can trap further carriers. A bond is any contact within 0.45 Å of the covalent radii's sum that no third atom bridges at over 80°. Formation energies have the Fermi level at the method's own valence edge, and exchange atoms with Cl₂ molecules and O₂ molecules. They leave out what the glass itself gained, where undoing the defect shows a gain. An atom's spin or share is that in its Voronoi cell.", "charges_tried": ["+1", "0", "−1"], "site": "3 of 6", "place_angstrom": [9.19, 3.77, 10.67], "bonds_of_the_O_that_was_there_in_r2scan": "Si at 1.59, Hf at 2.02 Å", "the_host_cells_atoms_by_number_of_bonds_in_r2scan": {"Hf": {"5": 3, "6": 10, "7": 6, "8": 1}, "N": {"3": 8, "4": 12}, "O": {"2": 19, "3": 29, "4": 2}, "Si": {"4": 20}}, "structure_before_relaxing_made_from_the_r2scan_host": {"lattice_angstrom": [[11.173, -0.176, -0.069], [-0.179, 10.905, -0.076], [-0.07, -0.076, 11.481]], "positions_angstrom": {"Hf1": [9.82, 8.28, 0.69], "Hf2": [6.39, 10.63, 3.7], "Hf3": [3.21, 0.43, 2.74], "Hf4": [1.34, 8.07, 3.59], "Hf5": [1.79, 8.19, 10.33], "Hf6": [5.56, 7.29, 6.98], "Hf7": [5.02, 3.92, 2.46], "Hf8": [0.6, 6.17, 7.95], "Hf9": [10.5, 5.46, 2.31], "Hf10": [8.42, 5.91, 7.16], "Hf11": [3.77, 10.14, 5.66], "Hf12": [1.84, 3.45, 2.27], "Hf13": [9.34, 8.34, 8.86], "Hf14": [0.58, 10.73, 4.97], "Hf15": [7.4, 6.37, 3.82], "Hf16": [4.96, 10.08, 8.61], "Hf17": [9.96, 3.58, 8.81], "Hf18": [3.8, 6.68, 1.12], "Hf19": [6.39, 7.44, 10.22], "Hf20": [0.14, 4.32, 5.33], "N21": [3.0, 10.17, 9.88], "N22": [1.26, 10.11, 2.89], "N23": [10.41, 0.23, 6.31], "N24": [4.33, 10.01, 3.67], "N25": [6.77, 5.69, 5.77], "N26": [5.77, 7.52, 0.62], "N27": [3.21, 7.57, 2.92], "N28": [-0.15, 3.75, 3.24], "N29": [8.05, 8.77, 10.76], "N30": [10.16, 4.67, 6.95], "N31": [0.41, 4.94, 9.56], "N32": [5.6, 9.84, 10.6], "N33": [5.9, 3.23, 7.0], "N34": [0.13, 6.4, 4.53], "N35": [2.65, 0.86, 4.87], "N36": [6.21, 8.26, 3.45], "N37": [6.58, 3.26, 1.05], "N38": [10.32, 7.41, 7.2], "N39": [2.17, 6.42, 11.23], "N40": [5.38, 3.5, 9.83], "O41": [4.33, 7.89, 5.35], "O42": [5.39, 3.59, 4.41], "O43": [4.85, 5.0, 0.46], "O44": [5.8, 5.7, 2.91], "O45": [6.05, 0.85, 8.27], "O46": [3.55, 0.02, 7.58], "O47": [10.53, 1.79, 8.65], "O48": [4.35, 5.33, 6.32], "O49": [3.27, 4.53, 8.61], "O50": [7.12, 5.39, 10.91], "O51": [9.33, 2.32, 4.76], "O52": [8.28, 7.71, 2.04], "O53": [7.72, 0.86, 0.13], "O54": [3.26, 2.95, 6.56], "O55": [5.73, 0.74, 5.55], "O56": [3.17, 4.92, 2.18], "O57": [1.89, 7.54, 8.53], "O58": [3.61, 2.39, 2.49], "O59": [2.57, 3.73, 10.94], "O60": [8.31, -0.14, 4.65], "O61": [9.6, 10.22, 8.66], "O62": [3.36, 8.66, 0.29], "O63": [2.17, 3.65, 4.31], "O64": [8.97, 2.17, 2.0], "O65": [6.62, 1.28, 2.65], "O66": [8.96, 6.23, 9.4], "O67": [0.69, 4.64, 0.92], "O68": [8.75, 5.17, 3.04], "O69": [10.76, 0.79, 3.36], "O70": [9.62, 6.13, 0.47], "O71": [10.89, 8.16, 10.39], "O72": [1.35, 1.44, 1.63], "O73": [0.79, 2.49, 5.97], "O74": [1.96, 9.22, 5.37], "O75": [1.73, 5.15, 6.59], "O76": [4.94, 7.91, 8.85], "O77": [6.12, 5.7, 8.39], "O78": [7.99, 1.48, 6.75], "O79": [5.44, 9.36, 6.83], "O80": [8.77, 7.02, 5.28], "O81": [7.54, 7.78, 7.85], "O82": [10.33, 10.18, 1.06], "O83": [6.92, 9.84, 1.54], "O84": [10.72, 8.76, 4.64], "O85": [3.07, 1.92, 9.27], "O86": [7.95, 4.03, 8.35], "O87": [1.12, 0.15, 8.35], "O88": [0.06, 7.61, 2.02], "O89": [4.17, 0.23, 1.01], "Si90": [2.61, 0.43, 8.86], "Si91": [5.66, 4.38, 5.75], "Si92": [6.31, 4.06, 8.46], "Si93": [2.3, 2.42, 5.38], "Si94": [6.02, 4.16, 11.29], "Si95": [10.72, 0.36, 7.96], "Si96": [0.38, 0.22, 2.14], "Si97": [9.03, 0.92, 5.64], "Si98": [1.39, 4.95, 10.96], "Si99": [10.34, 7.39, 5.42], "Si100": [8.78, 5.3, 10.76], "Si101": [3.14, 4.48, 7.02], "Si102": [9.96, 2.28, 3.25], "Si103": [7.15, 10.2, -0.09], "Si104": [4.07, 10.05, -0.21], "Si105": [6.72, 8.21, 1.81], "Si106": [4.5, 8.25, 3.76], "Si107": [7.47, 1.9, 1.4], "Si108": [3.61, 3.38, 9.73], "Si109": [6.37, 1.56, 6.84], "Cl110": [9.19, 3.77, 10.67]}}, "gap_in_hse06_ev": 4.3, "gap_in_r2scan_ev": 3.34, "levels": [{"charges": "+1/0", "above_valence_edge_in_hse06_ev": 3.13, "below_conduction_edge_in_hse06_ev": 1.17, "above_valence_edge_in_r2scan_ev": 2.44}, {"charges": "0/−1", "above_valence_edge_in_hse06_ev": 2.42, "below_conduction_edge_in_hse06_ev": 1.88, "above_valence_edge_in_r2scan_ev": 1.84, "notes_on_hse06": ["Here a carrier lies mainly on the film's atoms beyond the defect's first neighbours at charge −1, in a trap that the film has anyway or that the defect made."]}, {"charges": "+1/−1", "above_valence_edge_in_hse06_ev": 2.78, "below_conduction_edge_in_hse06_ev": 1.52, "above_valence_edge_in_r2scan_ev": 2.14, "notes_on_hse06": ["Here a carrier lies mainly on the film's atoms beyond the defect's first neighbours at charge −1, in a trap that the film has anyway or that the defect made."]}], "vertical_levels": [{"from_charge": "0", "to_charge": "+1", "above_valence_edge_in_hse06_ev": 1.22, "below_conduction_edge_in_hse06_ev": 3.09}, {"from_charge": "0", "to_charge": "−1", "above_valence_edge_in_hse06_ev": 4.26, "below_conduction_edge_in_hse06_ev": 0.04}], "states_in_hse06": [{"charge": "+1", "unpaired_electrons": 0, "lowest_of_the_charges_tried_at_fermi_levels": "below 2.78 eV", "formation_energy_in_hse06_ev": 0.89, "formation_energy_in_r2scan_ev": 1.44, "correction_included_in_hse06_ev": 0.23, "bonds_of_the_added_Cl": "Si at 2.09, Hf at 2.59 Å", "unpaired_electrons_tried_in_either_method": [0], "starts": {"HSE06": 1, "r²SCAN": 8}, "largest_force_ev_per_angstrom": 0.031, "relaxed_positions_of_atoms_that_moved_over_0.15_angstrom": {"Hf17": [10.0, 3.57, 8.62], "O64": [8.86, 2.1, 2.1], "O86": [7.98, 3.91, 8.6], "Cl110": [9.26, 3.36, 11.09]}}, {"charge": "0", "unpaired_electrons": 1, "carriers": "on or beside the defect", "formation_energy_in_hse06_ev": 4.03, "formation_energy_in_r2scan_ev": 3.88, "bonds_of_the_added_Cl": "Si at 2.32, Hf at 2.58 Å", "shortest_new_or_shortened_unbridged_contacts_between_the_films_cations": ["Hf17–Si100 at 2.72 Å"], "atoms_with_most_spin": [{"atom": "Si100", "spin": 0.39, "from_the_added_atom_angstrom": 2.3, "bonds": "O at 1.62, O at 1.69, O at 1.69, Cl at 2.32, Hf at 2.72 Å"}, {"atom": "Cl110", "spin": 0.17}, {"atom": "Hf17", "spin": 0.15, "from_the_added_atom_angstrom": 2.6, "bonds": "O at 1.90, O at 2.07, N at 2.10, N at 2.11, Cl at 2.58, Si at 2.72 Å"}], "unpaired_electrons_tried_in_either_method": [1], "starts": {"HSE06": 1, "r²SCAN": 14}, "largest_force_ev_per_angstrom": 0.015, "relaxed_positions_of_atoms_that_moved_over_0.15_angstrom": {"Hf19": [6.56, 7.3, 10.18], "N32": [5.55, 9.99, 10.65], "O50": [7.2, 5.21, 10.91], "O51": [9.44, 2.38, 4.85], "O64": [8.79, 2.09, 2.23], "O65": [6.43, 1.2, 2.65], "O66": [8.64, 6.51, 9.46], "O76": [5.09, 7.92, 8.9], "O81": [7.56, 7.85, 7.67], "O86": [7.98, 4.01, 8.5], "Si100": [8.87, 5.28, 10.6], "Si107": [7.36, 1.84, 1.48], "Cl110": [9.35, 3.08, 11.18]}}, {"charge": "−1", "unpaired_electrons": 0, "carriers": "some trapped elsewhere in the film", "lowest_of_the_charges_tried_at_fermi_levels": "above 2.78 eV", "formation_energy_in_hse06_ev": 6.45, "formation_energy_in_r2scan_ev": 5.72, "correction_included_in_hse06_ev": 0.07, "bonds_of_the_added_Cl": "Hf at 2.47 Å", "shortest_new_or_shortened_unbridged_contacts_between_the_films_cations": ["Hf17–Si100 at 2.63 Å"], "trapped_pairs": [{"what": "a pair of electrons", "mainly_on": [{"atom": "Si100", "share": 0.39, "from_the_added_atom_angstrom": 3.6, "bonds": "O at 1.65, O at 1.73, O at 1.74, Hf at 2.63 Å"}, {"atom": "Cl110", "share": 0.11}, {"atom": "Hf17", "share": 0.1, "from_the_added_atom_angstrom": 2.5, "bonds": "O at 1.91, O at 2.11, N at 2.11, N at 2.32, Cl at 2.47, Si at 2.63 Å"}]}], "unpaired_electrons_tried_in_either_method": [0, 2], "starts": {"HSE06": 3, "r²SCAN": 21}, "largest_force_ev_per_angstrom": 0.019, "relaxed_positions_of_atoms_that_moved_over_0.15_angstrom": {"Hf17": [9.99, 3.56, 9.0], "Hf19": [6.58, 7.3, 10.17], "N23": [10.38, 0.08, 6.23], "N32": [5.54, 10.02, 10.62], "O47": [10.36, 1.94, 8.07], "O64": [8.87, 2.19, 2.11], "O66": [8.7, 6.47, 9.49], "O87": [1.08, 0.3, 8.35], "Cl110": [10.53, 2.1, 10.92]}}]}